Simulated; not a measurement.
{"formula": "Ga2V4O9", "space_group": "C2/c", "property": "band gap", "method": {"name": "HSE06, without phonons or spin–orbit coupling", "program": "dft", "known_error": "In our tests on seven magnetic oxides of Ti or V, HSE06's gap was 0.9 to 2.2 eV wider than the measured one."}, "notes": ["Whether the gap is direct is judged in the zone of the magnetic cell, which is twice as large as the crystal's primitive cell and folds its bands.", "HSE06 can hold up moments and open a false gap in a compound that is really a metal, as many with one d electron or a mixed valence are.", "The remaining notes are on the crystal's structure and ground state.", "r²SCAN+U can choose the wrong magnetic order, or give one to a crystal that really has none.", "With a U, an order of the d orbitals can distort a crystal far more than it really does."], "structure": {"cell": {"a": 8.75, "b": 5.021, "c": 13.68, "beta": 90.66}, "sites": [["Ga", "8f", 0.0005, 0.0048, 0.1468], ["V", "8f", 0.1652, 0.4918, 0.8135], ["V", "8f", 0.1646, 0.4995, 0.517], ["O", "4e", 0, 0.3004, 0.25], ["O", "8f", 0.0105, 0.3384, 0.9156], ["O", "8f", 0.1514, 0.1473, 0.7529], ["O", "8f", 0.1656, 0.2014, 0.4157], ["O", "8f", 0.179, 0.1506, 0.0842]], "relaxed_in": "r²SCAN+U (U = 1 eV on V)", "starting_structure": "a calculated one from the Alexandria database"}, "values": {"band_gap_eV": 2.4, "gap_type": "indirect, but nearly direct", "least_direct_gap_eV": 2.42, "sizes_of_the_largest_moments_within_atomic_spheres_μB": {"V": 1.52}}, "ground_state": {"method": "r²SCAN+U", "program": "dft", "energy_above_hull_meV_per_atom": 34, "band_gap_eV": 0.99, "magnetic_order": "antiferromagnetic"}, "notes_on_the_results": {"notes": ["The remaining notes are on the crystal's structure and ground state.", "The crystal's relaxation began in space group P-3c1 with 30 atoms in the primitive cell, and didn't keep that symmetry.", "Against the structure on which the magnetic orders were first compared, the lowest one's relaxation shifts atoms by up to 0.05 Å."]}, "run_times": {"this_property": ["HSE06 single point with band energies (60 atoms, 12 k-points, bands at 8 k-points, spin-polarised): 2.4 min on 32 vCPUs (AMD EPYC)."]}}